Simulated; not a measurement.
{"material": "amorphous SiO₂/largely crystalline HfO₂ with an oxide layer of 75% Ra and 25% Y", "family": "dipole layers between amorphous silica and largely crystalline hafnia", "design": {"dopant": "Ra", "codopant": "Y", "share": 25}, "added_cations_1e14_per_cm2": {"Ra": 5.44, "Y": 1.81}, "method": "Learned potentials made this structure. NEP89 quenched the two films, and PET-MAD relaxed them, and then, with every mass set to 25 u, melted the middle of the stack at 5000 K, held it at 3200 K for 4.5 ps, cooled it to 1400 K in 9 ps and then to 100 K, and relaxed it. r²SCAN at 500 eV (PAW, Γ point, dipole correction) then relaxed it for up to 12 steps, towards 0.12 eV/Å. Atoms tagged 0 stayed where the potentials put them, and those tagged 2 moved as one body. The undoped stacks' and crystalline oxides' values were calculated beforehand in the DFT code, with the same PAW files. A threshold shift is the vacuum step of a blank, which is the same stack with a layer of HfO₂, less this stack's.", "check_against_measurements": "This method missed its check: for six elements, differences between mean shifts were 0.32 V off, where 0.25 was allowed and predicting no change gives 0.44. That supports a large change's direction, and not its size. The other quantities are unchecked. No measured shift was compared for Ra. Measured with Y alone, in other stacks: −0.14 V for 0.1 nm of its oxide, and −0.22 V for 0.7 nm (Zheng et al., IEEE Transactions on Electron Devices, 2022).", "limits": "There is no silicon channel, gate metal or fixed charge, and the layer was put at the interface by hand. The potentials have no explicit long-range electrostatics. PET-MAD's energies favour large dipoles more than r²SCAN's do, so it probably exaggerates differences between layers. The slab's free faces can set its gap. The melt's height is fixed by an assumed volume for each oxide, which the added thickness mostly repeats.", "note": "This is one small glass. Its step scatters from glass to glass by 0.6 to 1.2 V, depending on the layer, so only the mean of many is a prediction. A state's shares are as the DFT code divides it among the atoms, and another division would give other shares.", "zero_of_the_shifts": "The blank only adds HfO₂ to HfO₂, which should shift nothing, yet its vacuum step lies 0.26 ± 0.05 V from that of the stack with no layer, for an unknown cause. So the zero of these shifts is unsure by about that much, and those from the blank were mostly more negative than the measured ones.", "threshold_shift_of_all_cells_V": {"mean": -0.952, "standard_error": 0.089, "cells": 128, "mean_from_the_stack_with_no_layer": -0.687}, "r2SCAN": {"vacuum_step_hafnia_less_silica_eV": 0.359, "slab_gap_eV": 3.094, "highest_filled_state_shares": {"O": 0.93, "Si": 0.0, "Hf": 0.05, "Ra": 0.02, "Y": 0.0}, "lowest_empty_state_shares": {"O": 0.62, "Si": 0.29, "Hf": 0.01, "Ra": 0.04, "Y": 0.04}, "threshold_shift_V": -1.93, "largest_force_left_eV_per_angstrom": 0.118, "dopants": {"Ra": {"effective_coordination_number": 6.17, "oxygen_bond_angstrom": 2.794, "share_of_its_oxygens_on_Si": 0.14, "share_of_its_oxygens_on_Hf": 0.86}, "Y": {"effective_coordination_number": 4.31, "oxygen_bond_angstrom": 2.186, "share_of_its_oxygens_on_Si": 0.56, "share_of_its_oxygens_on_Hf": 0.44}}, "Si_O_Si_bridges": 44, "oxygens_on_one_Si": 7, "O_O_bonds": 0}, "structure_from_the_learned_potentials": {"cell_angstrom": [10.5, 10.5, 30.0], "elements": "O Si Si O O Si Si O O Si O O O O O O Si Si O O O O O Si O O O O O Si O O Si Si Si O O O O O Si O Si O O Si O Si O O O O O O Si Si Si O Si O Si O O O O O Si Si Si O O O O O O O Hf O O Hf Hf O Hf O Hf O O Hf O O O Hf O O Hf O Hf O O Hf O O O O Hf O O O Hf Hf O O O Hf O Hf O Hf O O O Hf O Hf O Hf O O O Hf O O Hf O O Hf O Hf O O O Hf O O Ra Ra Ra O Ra O O O Y O O O O Ra Y Ra O", "tags": "01110110100100100000110011110000010110001101001101000110001101001101100012212112121121211212222111121122221221122221211121122112121112212211212211111111111111111", "positions_angstrom": [[3.617, 1.126, 7.465], [9.842, 2.414, 11.458], [6.904, 3.237, 11.7], [7.253, 0.333, 9.647], [2.63, 7.328, 5.638], [10.105, 8.171, 12.482], [3.534, 6.53, 10.578], [6.095, 4.151, 5.875], [6.818, 7.121, 13.213], [1.507, 3.139, 6.261], [9.418, 0.23, 6.092], [3.593, 0.298, 12.322], [2.141, 4.634, 6.022], [0.182, 6.115, 6.084], [6.105, 2.964, 10.303], [10.441, 2.784, 5.929], [6.279, 2.517, 6.065], [1.749, 6.162, 6.414], [7.219, 9.412, 6.944], [8.988, 1.961, 8.015], [0.67, 3.329, 11.258], [9.95, 1.513, 12.83], [2.459, 2.173, 5.364], [8.832, 9.543, 7.045], [6.376, 4.612, 12.411], [6.157, 9.347, 11.549], [8.21, 8.462, 10.106], [1.522, 4.787, 13.283], [9.32, 8.074, 6.648], [2.61, 7.685, 8.734], [4.846, 8.746, 6.405], [6.202, 2.205, 7.664], [6.778, 5.261, 6.866], [10.316, 10.489, 13.249], [9.443, 6.507, 7.02], [9.697, 1.277, 10.349], [8.535, 3.371, 11.48], [1.699, 2.822, 7.856], [9.465, 6.393, 8.652], [7.808, 2.2, 5.614], [3.26, 1.534, 11.498], [4.832, 6.584, 11.55], [3.26, 8.761, 6.181], [2.375, 7.788, 10.408], [5.09, 1.649, 5.349], [9.194, 1.832, 6.39], [2.929, 1.527, 9.949], [1.949, 4.141, 11.911], [9.324, 9.931, 8.543], [7.485, 6.125, 10.701], [3.969, 6.852, 9.047], [2.619, 8.9, 7.659], [6.53, 4.688, 8.365], [9.873, 7.086, 11.3], [6.407, 6.192, 11.956], [3.077, 2.262, 8.492], [6.088, 8.315, 7.311], [6.265, 6.781, 6.821], [8.759, 6.957, 10.073], [2.669, 5.189, 10.902], [3.602, 1.123, 5.834], [3.092, 2.958, 12.167], [8.343, 5.433, 6.521], [1.749, 6.509, 8.022], [6.69, 2.078, 12.813], [8.986, 9.384, 13.081], [5.746, 3.326, 8.742], [8.745, 0.802, 9.143], [6.798, 9.282, 10.078], [5.972, 8.356, 8.944], [3.092, 10.142, 5.331], [4.138, 3.494, 8.592], [5.253, 4.123, 19.923], [0.303, 7.892, 22.645], [0.352, 9.644, 24.6], [1.277, 7.369, 18.762], [1.717, 9.642, 23.125], [3.706, 5.084, 17.997], [5.811, 3.212, 15.711], [6.966, 2.635, 23.144], [2.618, 8.131, 20.19], [5.555, 0.89, 22.655], [8.529, 1.082, 20.354], [9.289, 2.929, 20.277], [9.558, 4.386, 24.236], [1.719, 6.018, 21.021], [8.41, 9.64, 24.665], [1.998, 6.04, 17.481], [9.206, 5.44, 20.052], [8.078, 4.385, 22.857], [5.463, 0.138, 18.284], [6.966, 6.136, 23.143], [3.153, 9.64, 24.66], [8.412, 6.139, 24.665], [1.717, 2.641, 23.122], [8.01, 1.041, 18.462], [5.796, 7.867, 20.41], [4.115, 6.701, 20.303], [7.691, 0.671, 15.452], [6.969, 9.637, 23.139], [3.622, 1.494, 19.919], [10.18, 0.149, 19.911], [5.596, 2.635, 24.616], [5.551, 4.385, 22.657], [1.716, 6.142, 23.125], [2.832, 7.892, 22.841], [3.249, 7.36, 16.49], [8.081, 7.887, 22.852], [9.556, 7.888, 24.235], [7.308, 4.294, 20.149], [6.817, 2.26, 20.903], [5.552, 7.881, 22.657], [8.411, 2.635, 24.669], [9.558, 0.889, 24.234], [5.597, 6.134, 24.616], [7.239, 2.488, 14.719], [0.301, 4.391, 22.644], [5.266, 0.625, 20.394], [2.902, 9.312, 18.611], [8.587, 8.841, 17.586], [0.353, 2.641, 24.601], [3.493, 4.809, 19.992], [6.899, 6.245, 20.953], [4.299, 4.389, 24.237], [5.596, 9.638, 24.606], [4.278, 8.997, 17.19], [4.406, 9.336, 20.726], [2.835, 0.89, 22.839], [1.693, 9.629, 21.043], [4.3, 7.888, 24.237], [0.63, 5.351, 16.251], [7.471, 4.319, 18.251], [1.59, 1.008, 20.087], [2.83, 4.394, 22.841], [0.352, 6.139, 24.602], [7.219, 10.108, 17.198], [0.306, 0.895, 22.643], [4.301, 0.888, 24.236], [1.568, 2.801, 21.003], [1.319, 1.444, 18.199], [8.083, 0.888, 22.849], [0.299, 4.458, 20.566], [3.154, 2.641, 24.652], [3.154, 6.142, 24.657], [3.767, 2.095, 17.149], [6.112, 5.782, 16.655], [9.375, 7.981, 20.208], [1.473, 4.496, 18.91], [9.705, 3.144, 17.453], [7.068, 9.731, 20.853], [3.37, 10.218, 15.965], [5.816, 7.963, 18.435], [10.282, 5.297, 14.346], [0.618, 9.465, 12.16], [0.607, 10.449, 14.6], [8.712, 3.806, 14.878], [0.04, 7.394, 13.804], [0.539, 9.666, 17.053], [6.817, 9.261, 13.626], [2.865, 8.789, 13.8], [5.984, 9.03, 15.776]]}, "structure_after_r2SCAN": {"cell_angstrom": [10.5, 10.5, 30.0], "elements": "O Si Si O O Si Si O O Si O O O O O O Si Si O O O O O Si O O O O O Si O O Si Si Si O O O O O Si O Si O O Si O Si O O O O O O Si Si Si O Si O Si O O O O O Si Si Si O O O O O O O Hf O O Hf Hf O Hf O Hf O O Hf O O O Hf O O Hf O Hf O O Hf O O O O Hf O O O Hf Hf O O O Hf O Hf O Hf O O O Hf O Hf O Hf O O O Hf O O Hf O O Hf O Hf O O O Hf O O Ra Ra Ra O Ra O O O Y O O O O Ra Y Ra O", "tags": "01110110100100100000110011110000010110001101001101000110001101001101100012212112121121211212222111121122221221122221211121122112121112212211212211111111111111111", "positions_angstrom": [[3.617, 1.126, 7.465], [9.866, 2.436, 11.38], [6.947, 3.214, 11.619], [7.247, 0.326, 9.615], [2.63, 7.328, 5.638], [10.163, 8.215, 12.406], [3.555, 6.533, 10.58], [6.095, 4.151, 5.875], [6.996, 7.023, 13.123], [1.507, 3.139, 6.261], [9.418, 0.23, 6.092], [3.688, 0.286, 12.281], [2.141, 4.634, 6.022], [0.182, 6.115, 6.084], [6.115, 2.909, 10.251], [10.441, 2.784, 5.929], [6.279, 2.517, 6.065], [1.749, 6.162, 6.414], [7.219, 9.412, 6.944], [8.988, 1.961, 8.015], [0.697, 3.322, 11.1], [9.966, 1.557, 12.755], [2.459, 2.173, 5.364], [8.832, 9.543, 7.045], [6.351, 4.57, 12.278], [6.147, 9.31, 11.512], [8.212, 8.461, 10.062], [1.413, 4.737, 13.187], [9.32, 8.074, 6.648], [2.61, 7.685, 8.734], [4.846, 8.746, 6.405], [6.202, 2.205, 7.664], [6.778, 5.261, 6.866], [10.343, 10.519, 13.156], [9.443, 6.507, 7.02], [9.716, 1.256, 10.312], [8.563, 3.4, 11.341], [1.699, 2.822, 7.856], [9.465, 6.393, 8.652], [7.808, 2.2, 5.614], [3.3, 1.519, 11.486], [4.859, 6.6, 11.538], [3.26, 8.761, 6.181], [2.379, 7.78, 10.402], [5.09, 1.649, 5.349], [9.194, 1.832, 6.39], [2.941, 1.528, 9.932], [1.934, 4.119, 11.848], [9.324, 9.931, 8.543], [7.486, 6.104, 10.61], [3.969, 6.852, 9.047], [2.619, 8.9, 7.659], [6.53, 4.688, 8.365], [9.89, 7.098, 11.251], [6.446, 6.159, 11.898], [3.077, 2.262, 8.492], [6.088, 8.315, 7.311], [6.265, 6.781, 6.821], [8.762, 6.96, 10.062], [2.706, 5.187, 10.887], [3.602, 1.123, 5.834], [3.065, 2.942, 12.136], [8.343, 5.433, 6.521], [1.749, 6.509, 8.022], [6.769, 2.003, 12.647], [9.035, 9.389, 12.972], [5.746, 3.326, 8.742], [8.739, 0.796, 9.142], [6.8, 9.278, 10.072], [5.972, 8.356, 8.944], [3.092, 10.142, 5.331], [4.138, 3.494, 8.592], [5.464, 3.759, 19.479], [0.432, 7.461, 22.292], [0.481, 9.212, 24.247], [1.472, 7.003, 18.479], [1.847, 9.21, 22.772], [3.873, 4.815, 17.594], [5.82, 3.004, 15.384], [7.096, 2.204, 22.79], [2.783, 7.74, 19.924], [5.684, 0.458, 22.302], [8.705, 0.684, 19.977], [9.416, 2.539, 19.91], [9.688, 3.955, 23.882], [1.888, 5.591, 20.68], [8.54, 9.208, 24.312], [2.116, 5.728, 17.157], [9.421, 5.022, 19.72], [8.207, 3.954, 22.504], [5.593, -0.176, 18.015], [7.096, 5.705, 22.79], [3.282, 9.208, 24.306], [8.542, 5.708, 24.312], [1.847, 2.21, 22.769], [8.213, 0.687, 18.078], [5.973, 7.496, 20.08], [4.293, 6.318, 19.968], [7.639, 0.384, 15.15], [7.099, 9.206, 22.786], [3.794, 1.2, 19.636], [10.342, -0.252, 19.532], [5.726, 2.204, 24.263], [5.68, 3.953, 22.304], [1.846, 5.71, 22.772], [2.962, 7.461, 22.488], [3.236, 7.16, 16.172], [8.21, 7.456, 22.499], [9.686, 7.457, 23.882], [7.557, 3.896, 19.745], [6.956, 1.836, 20.527], [5.682, 7.449, 22.303], [8.54, 2.204, 24.316], [9.688, 0.457, 23.881], [5.726, 5.702, 24.263], [7.321, 2.302, 14.557], [0.43, 3.959, 22.291], [5.406, 0.274, 20.079], [2.976, 9.062, 18.399], [8.65, 8.445, 17.18], [0.483, 2.21, 24.248], [3.72, 4.449, 19.573], [7.076, 5.848, 20.573], [4.429, 3.958, 23.884], [5.725, 9.206, 24.253], [4.331, 8.73, 16.956], [4.56, 8.951, 20.425], [2.964, 0.458, 22.486], [1.781, 9.19, 20.732], [4.429, 7.457, 23.884], [0.623, 5.148, 16.016], [7.718, 3.946, 17.869], [1.801, 0.552, 19.7], [2.96, 3.962, 22.488], [0.482, 5.708, 24.249], [7.31, 9.763, 16.936], [0.435, 0.464, 22.29], [4.43, 0.457, 23.883], [1.641, 2.315, 20.656], [1.502, 1.088, 17.871], [8.213, 0.456, 22.496], [0.5, 4.027, 20.206], [3.283, 2.209, 24.299], [3.283, 5.711, 24.304], [3.908, 1.872, 16.897], [6.262, 5.53, 16.398], [9.571, 7.567, 19.884], [1.675, 4.1, 18.528], [9.981, 2.744, 17.09], [7.229, 9.322, 20.499], [3.503, 9.996, 15.741], [5.889, 7.662, 18.114], [10.161, 5.312, 14.214], [0.653, 9.515, 12.05], [0.614, 10.511, 14.508], [8.687, 3.726, 14.665], [0.147, 7.418, 13.694], [0.667, 9.276, 16.82], [6.862, 9.203, 13.59], [2.866, 8.672, 13.674], [6.01, 8.736, 15.535]]}, "run_times": ["melt and quench of 2 cells with the learned potential PET-MAD, 64 runs (161 atoms): 4,298 to 8,013 s each on 4 vCPUs (AMD EPYC).", "r²SCAN relaxation, 128 runs (161 atoms): 317 to 2,439 s each on 16 vCPUs (AMD EPYC, Intel Xeon).", "HSE06 single point, 4 runs (161 atoms): 705 to 939 s each on 16 vCPUs (AMD EPYC, Intel Xeon)."]}